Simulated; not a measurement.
{"formula": "C5H8N2O2", "space_group": "Pnma", "property": "orbital make-up of the electronic states", "method": {"name": "r²SCAN+rVV10, with Löwdin's projections of the states", "program": "our DFT code", "known_error": "In our tests on 61 crystals, our DFT code and VASP agreed within 0.05 eV on a centre and 1 point on a share nine times in ten, but another choice of orbitals often changes a share by 10 to 60% of itself, and typically moves a centre by 0.1 eV, or by 0.3 for an early metal's d and 0.7 for a metal's p."}, "notes": ["Our DFT code projects the states on free atoms' orbitals, made orthogonal by Löwdin's method, and our own script averages over energy, so counts and shares are approximate.", "A shell's centre is the mean energy of the middle 80% of its filled states, over all its element's atoms, and its marks are the means around their 10% and 90% points. Its count includes its share of the bonds, so a formally empty shell has one too.", "Energies are from the valence-band top, and states are counted down to −12 eV. A shell may have gaps between its marks, so its centre is a mean and needn't be a level. Weight in a distant band can pull a mark far out, and the centre too.", "The shares of the highest filled and the lowest empty state are means over any states that are degenerate with them. Those within 0.3 eV can differ, since a flatter band nearby can outweigh that state.", "The rest of the states lies in shells that aren't named, such as most elements' outer s, or in no orbital, as between the atoms.", "The remaining notes are on the crystal's structure and ground state.", "In a crystal of molecules, the gap in r²SCAN+rVV10 was typically 35 to 45% narrower than by G₀W₀ in our tests."], "caution": "Some of these results are doubtful; see the notes after them.", "values": {"filled_shells": {"C 2p": {"electrons_per_atom": 2.7, "centre_eV": -5.16, "lower_mark_eV": -9.6, "upper_mark_eV": -1.8}, "H 1s": {"electrons_per_atom": 0.6, "centre_eV": -5.99, "lower_mark_eV": -10.0, "upper_mark_eV": -3.4}, "O 2p": {"electrons_per_atom": 4.9, "centre_eV": -3.49, "lower_mark_eV": -7.7, "upper_mark_eV": -0.8}, "N 2p": {"electrons_per_atom": 3.4, "centre_eV": -5.2, "lower_mark_eV": -10.6, "upper_mark_eV": -0.8}}, "shares_within_0.3_eV_of_the_valence_band_top_percent": {"C 2p": 33, "O 2p": 32, "N 2p": 31, "H 1s": 3, "the rest": 1}, "shares_within_0.3_eV_of_the_conduction_band_bottom_percent": {"C 2p": 55, "N 2p": 39, "O 2p": 2, "the rest": 4}, "shares_of_the_highest_filled_state_percent": {"N 2p": 33, "C 2p": 32, "O 2p": 31, "H 1s": 2, "the rest": 1}, "shares_of_the_lowest_empty_state_percent": {"C 2p": 50, "N 2p": 45, "O 2p": 1, "H 1s": 1, "the rest": 4}}, "structure": {"cell": {"a": 6.287, "b": 6.033, "c": 15.403}, "sites": [["C", "4c", 0.0526, 0.25, 0.173], ["C", "4c", 0.0975, 0.25, 0.4873], ["C", "4c", 0.2051, 0.25, 0.4107], ["C", "4c", 0.2158, 0.25, 0.5666], ["C", "4c", 0.4311, 0.25, 0.4101], ["H", "4c", 0.0278, 0.25, 0.8882], ["H", "4c", 0.1212, 0.25, 0.3493], ["H", "4c", 0.2196, 0.25, 0.7502], ["H", "4c", 0.2231, 0.25, 0.1606], ["H", "4c", 0.3729, 0.25, 0.832], ["H", "4c", 0.4251, 0.25, 0.0092], ["H", "8d", 0.0115, 0.1032, 0.2112], ["O", "4c", 0.1366, 0.25, 0.6415], ["O", "4c", 0.2234, 0.25, 0.8136], ["N", "4c", 0.04, 0.25, 0.0173], ["N", "4c", 0.4311, 0.25, 0.557]], "relaxed_in": "r²SCAN+rVV10", "starting_structure": "a measured one from the Crystallography Open Database"}, "ground_state": {"method": "r²SCAN+rVV10", "program": "our DFT code", "energy_above_hull_meV_per_atom": 191, "magnetic_order": "none"}, "notes_on_the_results": {"notes": ["What a shell has below the lowest energy that is counted, as in the 2s bands of N, O and F, is left out, so its count can be short. That limit may run through a band here, so the marks and centres of H 1s and N 2p may depend on it.", "The remaining notes are on the crystal's structure and ground state.", "Its volume ends 6% smaller than in the measured structure from which it began. The calculation leaves out thermal and zero-point expansion."]}, "run_times": {"this_property": ["Our DFT code, r²SCAN+rVV10 single point with density of states (68 atoms, 48 k-points, 324-point k-mesh for the density of states): 78 s on 16 vCPUs (AMD EPYC)."]}}